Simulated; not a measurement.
{"formula": "Zn", "space_group": "P6_3/mmc", "property": "Raman spectrum", "method": {"name": "harmonic modes at Γ, from force constants by perturbation theory in r²SCAN", "program": "The DFT code, with our own scripts for the modes and their symmetries", "known_error": "In our tests on 8 metals, half of 23 measured Raman lines were met within 2.1%, but three were 13 to 15% off."}, "notes": ["The lines' areas aren't calculated.", "The k-points can move a metal's low modes far: in our tests a denser mesh raised one by half in one metal, and made a large imaginary one real in another."], "caution": "Some of these results are doubtful; see the notes after them.", "structure": {"cell": {"a": 2.623, "c": 4.813}, "sites": [["Zn", "2c", "1/3", "2/3", 0.25]], "relaxed_in": "r²SCAN", "starting_structure": "a measured one from the Crystallography Open Database"}, "values": {"lines_allowed_by_symmetry": 1, "strongest_line_cm-1": 80, "strongest_line_percent_of_area": null, "strongest_line_efficiency_1e-9_per_cm_per_sr": null, "total_efficiency_1e-9_per_cm_per_sr": null, "lines": [{"frequency_cm-1": 80, "symmetry": "E2g"}], "optical_modes_by_where_symmetry_allows_them": {"Raman": "E2g", "neither Raman nor infrared": "B1g"}}, "ground_state": {"method": "r²SCAN", "program": "dft", "energy_above_hull_meV_per_atom": 0, "magnetic_order": "none"}, "notes_on_the_results": {"notes": ["In r²SCAN the crystal has no gap, so any laser would be in resonance.", "A separate calculation of its harmonic spectrum, by frozen waves, found no imaginary mode at its own wavevectors.", "The remaining notes are on the crystal's structure and ground state.", "Its volume ends 6% smaller than in the measured structure from which it began, which is beyond the usual error."]}, "run_times": {"this_property": ["r²SCAN DFPT Γ-point phonons with their ground state (2 atoms, 8,750 k-points): 62 s on 16 vCPUs (AMD EPYC)."]}}